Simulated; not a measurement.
{"formula": "Hf2Zn3Al", "space_group": "P6_3/mmc", "property": "a calculation that gave no result", "of": {"calculation": "magnetocrystalline anisotropy", "settings": {"functional": "r2SCAN", "self-consistent": false}}, "method": {"name": "magnetocrystalline anisotropy, for the crystal as relaxed in r²SCAN", "program": "dft"}, "notes": ["The remaining notes are on the crystal's structure and ground state.", "r²SCAN can give a metal moments that are too large, or that the real one lacks, and can choose the wrong order."], "caution": "The crystal's structure or ground state is in some doubt; see the notes after the results.", "structure": {"cell": {"a": 5.202, "c": 8.351}, "sites": [["Hf", "4f", "1/3", "2/3", 0.0654], ["Zn", "6h", 0.8267, 0.6534, 0.25], ["Al", "2a", 0, 0, 0]], "relaxed_in": "r²SCAN", "starting_structure": "a calculated one from the Open Quantum Materials Database"}, "ground_state": {"method": "r²SCAN", "program": "dft", "energy_above_hull_meV_per_atom": 1, "magnetic_order": "ferromagnetic", "kind_of_order_is_decided_in_this_method": false}, "notes_on_the_results": {"notes": ["The anisotropy is not settled, since the spins' response to spin–orbit coupling could not be solved.", "The remaining notes are on the crystal's structure and ground state.", "The magnetic order is undecided, since the lowest states are too close to rank with confidence."]}, "run_times": {"this_calculation": ["r²SCAN single point with force-theorem magnetic anisotropy, stopped by an error (12 atoms, 245 k-points, spin-polarised): 41 s on 16 vCPUs (Intel Xeon)."]}}